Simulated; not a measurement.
{"formula": "Mg3Cr2O8", "space_group": "C222_1", "property": "dielectric response", "method": {"name": "r²SCAN+U (U = 1 eV on Cr) finite displacements for the vibrations and the Born charges, by forces and Berry phases, and HSE06 perturbation theory for the electronic permittivity, at 0 K, in its magnetic order", "program": "dft", "known_error": "In our tests of this method on magnetic insulators in which HSE06 gave a value, most of them with a U, the electronic permittivity was typically 5% from the measured one (12 crystals, whose mean errors reached 10%), and the static one typically 7% (15, many measured at room temperature, whose mean errors reached 21%)."}, "notes": ["Perturbation theory here doesn't take r²SCAN with spin, so the electronic permittivity is HSE06's, on the same structure.", "The indices and the reflectance, at normal incidence, hold well below the gap and above the vibrations, and the polarisability is by Clausius and Mossotti's relation. A single permittivity is a mean over directions, and the single index and the reflectance follow from the mean electronic permittivity. The principal indices are listed lowest first, and the birefringence is their spread.", "Tensors have x along a and y in the plane of a and b, and a Born tensor is that of the atom at its site's listed position, with a row for each direction of the field. An element's sites are numbered in the structure's order.", "The listed frequencies are harmonic, at Γ and transverse, with each degenerate set given once. Stability away from Γ wasn't calculated.", "The static permittivity is for a cell that keeps its shape, so it leaves out any part from a piezoelectric strain.", "The remaining notes are on the crystal's structure and ground state.", "The crystal's structure is within 0.1 Å of space group Cmce.", "r²SCAN+U can choose the wrong magnetic order, or give one to a crystal that really has none.", "With a U, an order of the d orbitals can distort a crystal far more than it really does."], "caution": "Some of these results are doubtful; see the notes after them.", "values": {"static_permittivity": 11.4, "electronic_permittivity": 3.82, "ionic_permittivity": 7.61, "refractive_index": 1.95, "principal_refractive_indices": [1.919, 1.969, 1.974], "birefringence": 0.055, "reflectance_below_the_gap": 0.104, "electronic_polarisability_Å3_per_formula_unit": 16.3, "static_permittivity_tensor": [[9.83, 0, 0], [0, 11.7, 0], [0, 0, 12.7]], "electronic_permittivity_tensor": [[3.68, 0, 0], [0, 3.88, 0], [0, 0, 3.89]], "born_charges_e": [{"site": "Mg1", "mean": 2.39, "tensor": [[3.36, 0, 0], [0, 1.23, 0.12], [0, -0.57, 2.57]]}, {"site": "Mg2", "mean": 2.57, "tensor": [[2.19, 0, 0.5], [0, 3.12, 0], [-0.31, 0, 2.4]]}, {"site": "Mg3", "mean": 2.51, "tensor": [[1.89, 0, -1.02], [0, 3.16, 0], [0.3, 0, 2.47]]}, {"site": "Cr", "mean": 3.65, "tensor": [[3.22, 0.86, 0.06], [0.87, 3.42, 0.17], [-0.46, -0.42, 4.3]]}, {"site": "O1", "mean": -1.71, "tensor": [[-2.48, -0.07, -1.23], [-1.05, -0.76, -0.91], [-0.34, 0.22, -1.88]]}, {"site": "O2", "mean": -1.69, "tensor": [[-2.01, -0.17, -0.74], [0.6, -0.99, 0.67], [-0.32, -0.01, -2.08]]}, {"site": "O3", "mean": -2.25, "tensor": [[-1.15, -0.54, -0.19], [-0.17, -3.78, -1.18], [-0.15, -2.09, -1.8]]}, {"site": "O4", "mean": -1.73, "tensor": [[-1.3, 0.01, 0.23], [0.12, -1.64, 0.61], [0.19, 1.74, -2.26]]}], "infrared_active_frequencies_cm-1": [157, 164, 169, 174, 177, 180, 195, 195, 207, 208, 212, 226, 239, 250, 251, 253, 277, 282, 288, 289, 297, 303, 311, 317, 327, 328, 334, 341, 351, 369, 372, 374, 382, 385, 392, 404, 416, 424, 449, 450, 456, 470, 473, 475, 489, 617, 638, 645, 740, 748, 771, 788, 814, 838, 846, 850, 877], "permittivity_that_each_adds": [0.01, 0.25, 0.07, 0.23, 0.08, 0.06, 0.08, 0.23, 0.01, 0.01, 0.0, 0.07, 0.01, 0.04, 0.24, 0.47, 0.06, 0.18, 0.0, 0.56, 0.14, 0.53, 0.04, 0.11, 0.38, 0.08, 0.12, 0.36, 0.19, 0.32, 0.5, 0.09, 0.18, 0.0, 0.11, 0.11, 0.01, 0.01, 0.0, 0.03, 0.0, 0.13, 0.0, 0.0, 0.0, 0.42, 0.0, 0.0, 0.09, 0.47, 0.1, 0.18, 0.01, 0.02, 0.05, 0.09, 0.05], "other_optical_frequencies_cm-1": [137, 164, 200, 205, 267, 287, 324, 341, 354, 372, 413, 424, 457, 495, 674, 785, 845, 862], "highest_polar_longitudinal_frequency_cm-1": 953}, "structure": {"cell": {"a": 6.042, "b": 11.382, "c": 8.222}, "sites": [["Mg", "4a", 0.2454, 0, 0], ["Mg", "4b", 0, 0.1376, 0.25], ["Mg", "4b", 0, 0.6334, 0.25], ["Cr", "8c", 0.2492, 0.3788, 0.1202], ["O", "8c", 0.0205, 0.3841, 0.0045], ["O", "8c", 0.0221, 0.1185, 0.5016], ["O", "8c", 0.2448, 0.2484, 0.7276], ["O", "8c", 0.2494, 0.0027, 0.2479]], "relaxed_in": "r²SCAN+U (U = 1 eV on Cr)", "starting_structure": "a guess, made by putting other elements into another crystal's structure, and relaxing or resizing it with learned potentials"}, "ground_state": {"method": "r²SCAN+U", "program": "dft", "energy_above_hull_meV_per_atom": 85, "magnetic_order": "ferromagnetic"}, "notes_on_the_results": {"notes": ["Of the 7.61 that the ions add to the mean permittivity, 0.56 comes from the vibration at 289 cm⁻¹ (kinetic energy 49% O and 48% Mg). The lowest vibration that adds 0.1 or more is at 164 cm⁻¹ (51% Cr, 38% O and 11% Mg), and adds 0.25. The polar vibrations' mean frequency, weighted by what each adds and taken over inverse squares, is 295 cm⁻¹.", "The lowest optical vibration's kinetic energy is 39% Cr, 34% O and 27% Mg, and the highest one's 73% O and 26% Cr.", "Where the gap without exact exchange is narrow or closed, as it is here, HSE06's electronic permittivity can be far off.", "For comparison, the crystal was relaxed again and calculated wholly in PBEsol, with a U of 2.8 eV on Cr. Its volume there is 0.3% larger. Its gap on the k-mesh is then 0.40 eV. That gives a mean electronic permittivity of 8.45 and a static one of 19.1, with the lowest vibration at 129 cm⁻¹. That relaxation, and any run in PBEsol with phonons or Berry phases, count in this record's times, but not in its values.", "The remaining notes are on the crystal's structure and ground state.", "The crystal's relaxation began in space group Cmce with 26 atoms in the primitive cell, and didn't keep that symmetry.", "In our tests on oxides of tetravalent or pentavalent Cr, so narrow a gap in r²SCAN with a U was typically a quarter of HSE06's. So it may be several times too narrow, though the only one that we could set against measurement was too wide."]}, "run_times": {"this_property": ["r²SCAN+U finite-difference Γ-point phonons with their ground state (26 atoms, 144 k-points, spin-polarised): 22 min on 16 vCPUs (AMD EPYC).", "r²SCAN+U single point with Berry-phase polarisation, 40 runs (26 atoms, 180 k-points, spin-polarised): 25 s to 4.4 min each on 16 vCPUs, summing to 68 min.", "HSE06 single point (26 atoms, 36 k-points, spin-polarised): 9.3 min on 16 vCPUs (AMD EPYC).", "HSE06 DFPT permittivity and Born charges with their ground state (26 atoms, 36 k-points, further k-points of its own for the field's response, spin-polarised): 16 min on 32 vCPUs (Intel Xeon).", "PBEsol+U single point, 2 runs (26 atoms, 45 k-points, spin-polarised): 56 to 66 s each on 4 vCPUs (Intel Xeon).", "PBEsol+U single point (26 atoms, 192 k-points, spin-polarised): 25 s on 16 vCPUs (AMD EPYC).", "PBEsol+U search for the lowest filling of the orbitals (26 atoms, 12 k-points, spin-polarised, light settings): 8.8 min on 4 vCPUs (Intel Xeon).", "PBEsol+U relaxation, 2 runs (26 atoms, spin-polarised): 20 s (72 k-points, 7 steps) and 20 s (144 k-points, 2 steps) on 16 vCPUs (AMD EPYC).", "PBEsol+U single point with band energies, 2 runs (26 atoms, 144 k-points, spin-polarised): 22 s (bands at 31 k-points) and 46 s (bands at 109 k-points) on 16 vCPUs (AMD EPYC).", "PBEsol+U DFPT Γ-point phonons, permittivity and Born charges with their ground state (26 atoms, 144 k-points, further k-points of its own for the field's response, spin-polarised): 11 min on 16 vCPUs (AMD EPYC).", "Together these used 39 vCPU-hours."]}}